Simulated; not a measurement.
{"formula": "KMnSn2Cl8", "space_group": "P-1", "property": "band gap", "method": {"name": "HSE06, without phonons or spin–orbit coupling, but for the values that name the coupling", "program": "dft", "known_error": "In our tests on 44 magnetic insulators of 3d metals, HSE06 missed the measured gap, mostly an edge of absorption, by 0.7 eV on average, and was usually too wide."}, "notes": ["The least direct gap is taken within one spin.", "HSE06's band edges were sought on its k-mesh, at points where the ground state's bands lie at or near their edges, and where its own levels pointed to a narrower gap. So a place that symmetry doesn't fix is usually taken from those bands, and is only rough.", "That is with the moments along c, and is only an estimate, since a magnet's band edges may be other states in the two methods.", "Coordinates of k are in the reciprocal axes of the conventional cell.", "The remaining notes are on the crystal's structure and ground state.", "r²SCAN+U+rVV10 can choose the wrong magnetic order, or give one to a crystal that really has none."], "caution": "The crystal's structure or ground state is in some doubt; see the notes after the results.", "structure": {"cell": {"a": 6.486, "b": 6.311, "c": 8.209, "alpha": 87.25, "beta": 72.88, "gamma": 85.78}, "sites": [["K", "1a", 0, 0, 0], ["Mn", "1b", 0, 0, 0.5], ["Sn", "2i", 0.3831, 0.4582, 0.2651], ["Cl", "2i", 0.0796, 0.2874, 0.626], ["Cl", "2i", 0.2253, 0.7914, 0.6199], ["Cl", "2i", 0.2481, 0.5444, -0.0045], ["Cl", "2i", 0.3339, 0.0677, 0.2184]], "relaxed_in": "r²SCAN+U+rVV10 (U = 1.7 eV on Mn)", "starting_structure": "a calculated one from the Alexandria database"}, "values": {"band_gap_eV": 1.5, "gap_type": "between opposite spins", "valence_top_at": "zone-boundary point k = (0, 0.5, 0.5)", "conduction_bottom_at": "zone-boundary point k = (0.5, 0.5, 0.5)", "least_direct_gap_eV": 1.62, "least_direct_gap_at": "near k = (−0.29, 0.49, 0.33)", "band_gap_with_spin_orbit_eV": 1.5, "sizes_of_the_largest_moments_within_atomic_spheres_μB": {"Mn": 3.74}}, "ground_state": {"method": "r²SCAN+U+rVV10", "program": "dft", "energy_above_hull_meV_per_atom": 119, "band_gap_eV": 0.76, "band_gap_with_spin_orbit_eV": 0.75, "magnetic_order": "ferromagnetic", "kind_of_order_is_decided_in_this_method": false}, "notes_on_the_results": {"notes": ["The valence top is in the minority spin, and the conduction bottom in the other.", "Spin–orbit coupling doesn't change the gap in r²SCAN+U+rVV10 on this structure, and so is taken not to change HSE06's.", "The remaining notes are on the crystal's structure and ground state.", "The crystal's relaxation moved far from the starting structure.", "The magnetic order is undecided, since the lowest states are too close to rank with confidence.", "The gap depends on the order: in r²SCAN+U+rVV10 and on the same k-points, another state, with opposed spins and no net moment, has a gap that is 0.06 eV wider."]}, "run_times": {"this_property": ["HSE06 single point with band energies (12 atoms, 24 k-points, bands at 5 k-points, spin-polarised): 36 s on 16 vCPUs (Intel Xeon)."]}}